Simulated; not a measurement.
{"formula": "HfTi6Bi", "space_group": "Amm2", "property": "electric field gradients and quadrupole couplings", "method": {"name": "r²SCAN", "program": "dft", "known_error": "In our tests on 74 crystals, none a known magnet or with a U, 83 quadrupole couplings lay typically 10% from the measured ones, but small ones can be far off, and in four salts with nearly degenerate d orbitals Fe's Mössbauer splittings were mostly 1.6 to 3 times too large."}, "notes": ["The gradients are for atoms at rest. Vzz is the tensor's principal value of largest size. A coupling is the size of eQVzz/h, for the isotope's tabulated quadrupole moment Q (Stone, IAEA, INDC(NDS)-0833, 2021, and for Bi arXiv:2503.19488). A site's number counts its element's sites in the structure's order. The gradients are calculated with harder PAW data than usual, which can change the gradients at elements other than Bi by about a tenth.", "Spin–orbit coupling is left out, which can move the gradients at and beside Hf and Bi. In our tests it moved some heavy elements' by next to nothing, and Bi's in Bi₂Se₃ by over half.", "The gradients are those of the magnetic state, whose order, uneven filling of the orbitals or slight distortion can give a site a gradient or an asymmetry that the structure's symmetry forbids. Where it makes a site's atoms differ, the largest is given. An NQR line leaves out the hyperfine field of that order, which would split it.", "The remaining notes are on the crystal's structure and ground state.", "r²SCAN can give a metal moments that are too large, or that the real one lacks, and can choose the wrong order."], "structure": {"cell": {"a": 4.731, "b": 6.573, "c": 9.753}, "sites": [["Hf", "2a", 0, 0, 0], ["Ti", "2a", 0, 0, 0.5055], ["Ti", "2b", 0.5, 0, 0.2094], ["Ti", "4d", 0, 0.2183, 0.252], ["Ti", "4e", 0.5, 0.226, 0.4779], ["Bi", "2b", 0.5, 0, 0.7378]], "relaxed_in": "r²SCAN", "starting_structure": "a calculated one from the Alexandria database"}, "values": {"sites": {"Hf": {"Vzz_1e21_V_per_m2": -15.2, "asymmetry": 0.11, "isotope": "177Hf", "quadrupole_coupling_size_MHz": 1238, "highest_NQR_line_MHz": 265}, "Ti1": {"Vzz_1e21_V_per_m2": -1.51, "asymmetry": 0.24, "isotope": "49Ti", "quadrupole_coupling_size_MHz": 9.02, "highest_NQR_line_MHz": 1.92}, "Ti2": {"Vzz_1e21_V_per_m2": 6.75, "asymmetry": 0.15, "isotope": "49Ti", "quadrupole_coupling_size_MHz": 40.3, "highest_NQR_line_MHz": 8.62}, "Ti3": {"Vzz_1e21_V_per_m2": -2.57, "asymmetry": 0.66, "isotope": "49Ti", "quadrupole_coupling_size_MHz": 15.3, "highest_NQR_line_MHz": 3.14}, "Ti4": {"Vzz_1e21_V_per_m2": 3.36, "asymmetry": 0.26, "isotope": "49Ti", "quadrupole_coupling_size_MHz": 20.0, "highest_NQR_line_MHz": 4.27}, "Bi": {"Vzz_1e21_V_per_m2": -9.39, "asymmetry": 0.19, "Vzz_axis": "along c", "isotope": "209Bi", "quadrupole_coupling_size_MHz": 95.8, "highest_NQR_line_MHz": 15.9}}}, "ground_state": {"method": "r²SCAN", "program": "dft", "energy_above_hull_meV_per_atom": 69, "magnetic_order": "antiferromagnetic"}, "notes_on_the_results": {"notes": ["By Löwdin's projections, Bi's p orbital along the axis of Vzz holds 1.29 electrons, and the two across it 1.28 each on average. These counts move charge from anions to cations, so they compare only between sites with like neighbours, and to about 0.03 electron. In our tests an imbalance of under 0.2 electron followed the gradient poorly.", "At Hf, Ti1, Ti2, Ti3 and Ti4, a coarser mesh of k-points may change the gradient by up to a quarter, or by 0.04 × 10²¹ V/m² where it is small."]}, "run_times": {"this_property": ["r²SCAN single point with electric field gradients, 2 runs (16 atoms, spin-polarised, 800 eV cutoff): 2.0 min (288 k-points) and 4.2 min (630 k-points) on 16 vCPUs (AMD EPYC).", "r²SCAN single point (16 atoms, 288 k-points, spin-polarised): 78 s on 16 vCPUs (AMD EPYC).", "Together these used 2.0 vCPU-hours."]}}